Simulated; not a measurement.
{"formula": "Y1.5Gd0.5O3", "space_group": "Ia-3", "property": "random alloy", "of": {"alloy": "(Y1-xGdx)2O3", "x": 0.25}, "method": {"name": "r²SCAN on a special quasirandom cell of 40 atoms, at 0 K and without the entropy of mixing; the gap is HSE06's without spin–orbit coupling, from that cell's highest filled level to its lowest empty one", "program": "The DFT code, and icet 4.0 for the arrangement"}, "notes": ["The gap is that of one small arrangement, whose outermost levels may lie on a few atoms, so it can differ in a larger cell.", "r²SCAN can choose the wrong magnetic order for an end member, or give one to a crystal that really has none.", "The cell holds only 4 Gd atoms, so it is a rough stand-in for a random alloy.", "The distances are means over each shared site's 6 nearest atoms.", "Gd is spread evenly over 2 kinds of site, though real atoms may prefer one."], "caution": "Some of these results are doubtful; see the notes after them.", "structure": {"cell": {"a": 10.658}, "sites": [[{"Y": 0.75, "Gd": 0.25}, "8a", 0, 0, 0], [{"Y": 0.75, "Gd": 0.25}, "24d", 0.2822, 0, 0.25], ["O", "48e", 0.0986, 0.1408, 0.6297]], "relaxed_in": "r²SCAN", "starting_structure": "one between the relaxed Y2O3 and Gd2O3, both begun in the structure of Y2O3, which is a measured one from the Crystallography Open Database"}, "values": {"band_gap_eV": 5.5, "mixing_energy_meV_per_atom": 1.4, "interaction_parameter_eV_per_shared_site": 0.019, "formation_energy_eV_per_atom": -3.833, "net_spin_moment_μB_per_atom": 0.0, "mean_sizes_of_spin_moments_in_atomic_spheres_μB": {"Gd": 6.85}, "density_g_per_cm3": 5.71, "volume_Å3_per_atom": 15.13, "volume_above_vegards_law_percent": 0.0, "mean_nearest_neighbour_distances_Å": {"Y–O": 2.29, "Gd–O": 2.32}}, "ground_state": {"method": "r²SCAN", "program": "dft", "energy_above_hull_meV_per_atom": 1}, "notes_on_the_results": {"notes": ["The cell's spins were started in the ferrimagnetic order that was found for Gd2O3. No other start was tried, so a lower state may exist, and a real alloy's spins may be disordered. The mixing energy is taken from each end member's own lowest state, which for Y2O3 has no moments.", "The structure is the supercell's average, in Y2O3's symmetry, and the atoms lie up to 0.04 Å from its sites. A learned potential took the relaxation's first steps, and DFT finished it.", "The formation energy is relative to hcp Y (ferromagnetic in r²SCAN, unlike the real metal; the moments lower it by about 40 meV per atom), ferromagnetic hcp Gd and O₂ molecules.", "Another structure of this formula, one built by analogy with a form of DyY₃O₆, in space group C2, is level with the crystal, and has nearly the same volume."], "on_the_method": {"known_error": "In our tests on crystals other than halides to which it gave 4 to 6 eV, HSE06 missed 14 measured band gaps by 0.4 eV on average, nearly always too narrow, and 28 edges of absorption by as much, either way."}}, "run_times": {"this_property": ["The learned potential PET-MAD, first guess at the structure, which DFT may not use (40 atoms): 13 s on 4 vCPUs (AMD EPYC).", "r²SCAN single point, 3 runs (40 atoms): from 15 s (4×4×4 k-mesh) to 1.8 min (16 k-points, spin-polarised, light settings) on 4 vCPUs, summing to 3.0 min.", "r²SCAN single point, 59 runs (spin-polarised): from 18 s (40 atoms, 3×3×3 k-mesh, light settings) to 4.8 min (40 atoms, 4×4×4 k-mesh) on 16 vCPUs, summing to 95 min.", "r²SCAN relaxation, 3 runs (40 atoms, 3×3×3 k-mesh): from 12 s (4 steps) to 7.5 min (spin-polarised, 4 steps) on 16 vCPUs (AMD EPYC), summing to 9.7 min.", "r²SCAN single point with band energies, 2 runs (40 atoms, 3×3×3 k-mesh): 2 s (bands at 12 k-points) and 3 s (bands at 26 k-points) on one H100 GPU.", "r²SCAN single point with band energies, 5 runs (40 atoms, 4×4×4 k-mesh, spin-polarised): from 1.9 min (bands at 22 k-points) to 4.5 min (bands at 44 k-points) on 16 vCPUs (AMD EPYC), summing to 17 min.", "The learned potential PET-OMat, first guess at the structure, which DFT may not use (40 atoms): 9 s on 4 vCPUs (Intel Xeon).", "The learned potential PET-OMat, relaxations of the shaken end members, with the choice of their supercell (40 atoms): 22 s on 4 vCPUs (AMD EPYC).", "icet and the learned potential PET-OMat, search for a special quasirandom structure, and its relaxation to start DFT from (40 atoms): 51 s on 4 vCPUs (AMD EPYC).", "HSE06 single point with band energies (40 atoms, 2×2×2 k-mesh, bands at 1 k-point, spin-polarised): 8.1 min on 32 vCPUs (Intel Xeon).", "Together these used 37 vCPU-hours and 5 s of an H100.", "Its runs, timed or not, include those on its pure end members."]}}